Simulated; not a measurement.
{"formula": "C16H14BrNO4", "space_group": "P2_1", "property": "effective masses", "method": {"name": "r²SCAN+rVV10 without spin–orbit coupling or phonons, as the bare bands' conductivity masses, averaged over each edge's carriers at 300 K", "program": "The DFT code and BoltzTraP2 26.3.1"}, "notes": ["A carrier's mass is the harmonic mean over directions.", "The distance to the next band is the least at one k-point, among the states within 0.1 eV of the edge.", "Values are capped at 50 mₑ. A heavier mass is only rough, and the interpolation's noise can make it far too light.", "Coordinates of k are in the reciprocal axes of the conventional cell.", "The remaining notes are on the crystal's structure and ground state.", "In a crystal of molecules, the gap in r²SCAN+rVV10 was typically 35 to 45% narrower than by G₀W₀ in our tests."], "caution": "Some of these results are doubtful; see the notes after them.", "values": {"electron_mass_mₑ": 9.4, "electron_masses_by_direction_mₑ": {"along b": 3.3, "along c": "over 50", "normal to the bc plane": "over 50"}, "electron_density_of_states_mass_mₑ": 12, "effective_density_of_conduction_states_at_300_K_per_cm3": 1.1e+21, "conduction_bottom_at": "near k = (0.48, 0.36, −0.48)", "distance_to_the_next_conduction_band_eV": 0.0, "hole_mass_mₑ": 9.3, "hole_masses_by_direction_mₑ": {"along b": 4.0, "at 7° from c": 18, "at 7° from the normal to the bc plane": "over 50"}, "hole_density_of_states_mass_mₑ": 13, "effective_density_of_valence_states_at_300_K_per_cm3": 1.1e+21, "valence_top_at": "near k = (0.48, 0.36, −0.48)", "distance_to_the_next_valence_band_eV": 0.0}, "structure": {"cell": {"a": 11.5, "b": 5.468, "c": 11.622, "beta": 111.25}, "sites": [["C", "2a", 0.0204, 0.0011, 0.38], ["C", "2a", 0.0158, 0.8277, 0.2747], ["C", "2a", 0.1098, 0.9064, 0.2187], ["C", "2a", 0.1465, 0, 0.483], ["C", "2a", 0.1983, 0.6349, 0.3741], ["C", "2a", 0.2268, 0.7676, 0.4999], ["C", "2a", 0.2182, 0.7974, 0.278], ["C", "2a", 0.244, 0.7691, 0.8886], ["C", "2a", 0.2746, 0.5588, 0.9608], ["C", "2a", 0.2918, 0.8065, 0.796], ["C", "2a", 0.3518, 0.3837, 0.9386], ["C", "2a", 0.3691, 0.6313, 0.7733], ["C", "2a", 0.3981, 0.4195, 0.8447], ["C", "2a", 0.4179, 0.0103, 0.551], ["C", "2a", 0.43, 0.6747, 0.68], ["C", "2a", 0.4545, 0.3435, 0.2671], ["H", "2a", -0.0036, 0.1897, 0.3495], ["H", "2a", 0.0466, 0.4323, 0.5802], ["H", "2a", 0.0792, 0.3019, 0.7908], ["H", "2a", 0.1928, 0.6411, 0.5538], ["H", "2a", 0.1823, 0.9038, 0.9046], ["H", "2a", 0.2369, 0.531, 0.0329], ["H", "2a", 0.2459, 0.4588, 0.3883], ["H", "2a", 0.2686, 0.9717, 0.7405], ["H", "2a", 0.3071, 0.8271, 0.2691], ["H", "2a", 0.3753, 0.2173, 0.9929], ["H", "2a", 0.3676, 0.2497, 0.2563], ["H", "2a", 0.4573, 0.282, 0.8266], ["H", "2a", 0.4562, 0.4993, 0.651], ["H", "2a", 0.4496, 0.4253, 0.18], ["O", "2a", 0.0656, 0.5976, 0.3286], ["O", "2a", 0.1817, 0.1711, 0.5538], ["O", "2a", 0.3842, 0.149, 0.4636], ["O", "2a", 0.4715, 0.5376, 0.355], ["N", "2a", 0.3556, 0.8152, 0.5719], ["Br", "2a", 0.0758, 0.1564, 0.1004]], "relaxed_in": "r²SCAN+rVV10", "starting_structure": "a measured one from the Crystallography Open Database"}, "ground_state": {"method": "r²SCAN+rVV10", "program": "dft", "energy_above_hull_meV_per_atom": 285, "magnetic_order": "none"}, "notes_on_the_results": {"notes": ["Electrons, whose edge lies at a point near k = (0.48, 0.36, −0.48): 3.27 mₑ along b, 81 along c and over 870 normal to the bc plane, with a harmonic mean of 9.40. Their density-of-states mass, with all bands and valleys, is 12.3 mₑ. At the edge's own wavevector, the next band lies 0.20 eV higher. Among the states within 0.1 eV of the edge, that vertical distance falls to zero.", "Holes, whose edge lies at a point near k = (0.48, 0.36, −0.48): 4.01 mₑ along b, 18.4 at 7° from c and 51 at 7° from the normal to the bc plane, with a harmonic mean of 9.27. Their density-of-states mass, with all bands and valleys, is 12.7 mₑ. At the edge's own wavevector, the next band lies 0.08 eV lower. Among the states within 0.1 eV of the edge, that vertical distance falls to zero.", "A check of the slopes at some points suggests that the interpolation makes the electrons about 9% too heavy."], "on_the_method": {"known_error": "We have no test on crystals of molecules or on bands as narrow as its electrons' and holes', whose masses depend strongly on the functional, and whose real carriers often hop as small polarons."}}, "run_times": {"this_property": ["r²SCAN+rVV10 single point with band energies, 6 runs (72 atoms, 16 k-points): from 21 s (bands at 2 k-points) to 5.8 min (bands at 320 k-points) on 16 vCPUs, summing to 12 min.", "BoltzTraP2, band interpolation and Boltzmann transport (72 atoms, 7 bands, 303 irreducible k-points): 4 s on 4 vCPUs (AMD EPYC).", "Together these used 3.2 vCPU-hours."]}}